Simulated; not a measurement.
{"formula": "(H3O)In(HPO3)2", "space_group": "P6_3mc", "property": "a calculation that gave no result", "of": {"calculation": "a switching path"}, "method": {"name": "a switching path, for the crystal as relaxed in r²SCAN+rVV10", "program": "The DFT code for the ground state"}, "notes": ["The remaining notes are on the crystal's structure and ground state.", "The gap in r²SCAN+rVV10 is typically 20 to 30% too narrow, by our tests."], "caution": "The crystal's structure or ground state is in some doubt; see the notes after the results.", "structure": {"cell": {"a": 5.52, "c": 12.239}, "sites": [["In", "2b", "1/3", "2/3", 0], ["H", "2a", 0, 0, 0.0477], ["H", "2b", "1/3", "2/3", 0.7421], ["H", "6c", 0.2346, 0.7654, 0.3335], ["P", "2a", 0, 0, 0.4336], ["P", "2b", "1/3", "2/3", 0.6285], ["O", "2b", "1/3", "2/3", 0.3091], ["O", "6c", 0.1515, 0.8485, 0.8916], ["O", "6c", 0.4858, 0.5142, 0.5941]], "relaxed_in": "r²SCAN+rVV10", "starting_structure": "a measured one from the Crystallography Open Database"}, "ground_state": {"method": "r²SCAN+rVV10", "program": "dft", "energy_above_hull_meV_per_atom": 55, "magnetic_order": "none"}, "notes_on_the_results": {"notes": ["The polarisation would be the change from a reference, a non-polar structure halfway to the reversed crystal, and each one that DFT was given couldn't be relaxed, or changed too far as it relaxed. The search found only far references, which take a large shear, or a shift of over 1.2 Å for some atom or 0.56 Å as a root mean square. A real crystal may well not switch by so long a route. Of three far references that were found, DFT was given only the nearest two.", "The remaining notes are on the crystal's structure and ground state.", "Its cell's c ends 7% shorter than in the measured structure from which it began. The calculation leaves out thermal and zero-point expansion."]}, "run_times": {"this_calculation": ["The learned potential PET-OMat, screening of polarisation-switching paths (30 atoms, 3 paths): 40 s on 4 vCPUs (Intel Xeon).", "r²SCAN+rVV10 relaxation, unconverged (30 atoms, 32 k-points, 30 steps): 46 s on 16 vCPUs (AMD EPYC).", "r²SCAN+rVV10 relaxation, 6 runs (30 atoms): from 6 s (54 k-points, 2 steps) to 25 s (30 k-points, 22 steps) on 16 vCPUs, summing to 87 s.", "Together these used 38 vCPU-minutes."]}}